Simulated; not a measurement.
{"formula": "K3Ti2TaO8", "space_group": "P-3m1", "property": "orbital make-up of the electronic states", "method": {"name": "r²SCAN, with Löwdin's projections of the states", "program": "our DFT code", "known_error": "In our tests on 61 crystals, our DFT code and VASP agreed within 0.05 eV on a centre and 1 point on a share nine times in ten, but another choice of orbitals often changes a share by 10 to 60% of itself, and typically moves a centre by 0.1 eV, or by 0.3 for an early metal's d and 0.7 for a metal's p."}, "notes": ["Our DFT code projects the states on free atoms' orbitals, made orthogonal by Löwdin's method, and our own script averages over energy, so counts and shares are approximate.", "A shell's centre is the mean energy of the middle 80% of its filled states, over all its element's atoms, and its marks are the means around their 10% and 90% points. Its count includes its share of the bonds, so a formally empty shell has one too.", "What a shell has below the lowest energy that is counted, as in the 2s bands of N, O and F, is left out, so its count can be short.", "Energies are from the valence-band top, and states are counted down to −12 eV, or −17 for K 3p. A shell may have gaps between its marks, so its centre is a mean and needn't be a level. Weight in a distant band can pull a mark far out, and the centre too.", "The shares of the highest filled and the lowest empty state are means over any states that are degenerate with them. Those within 0.3 eV can differ, since a flatter band nearby can outweigh that state.", "The rest of the states lies in shells that aren't named, such as most elements' outer s, or in no orbital, as between the atoms. Most metals' empty p shells aren't projected on, so their neighbours' counts and shares take in part of that weight.", "These states are calculated without spin–orbit coupling, which would split Ta 5d.", "The remaining notes are on the crystal's structure and ground state.", "In a wide-gap oxide of Ti, V, Nb, Ta, Mo or W, the gap in r²SCAN is typically 0 to 15% below the measured edge of absorption, by our tests."], "values": {"filled_shells": {"K 3p": {"electrons_per_atom": 6.0, "centre_eV": -11.59, "lower_mark_eV": -11.7, "upper_mark_eV": -11.5}, "Ti 3d": {"electrons_per_atom": 2.1, "centre_eV": -2.28, "lower_mark_eV": -4.1, "upper_mark_eV": -1.0}, "Ta 5d": {"electrons_per_atom": 2.3, "centre_eV": -3.76, "lower_mark_eV": -4.5, "upper_mark_eV": -2.7}, "O 2p": {"electrons_per_atom": 5.0, "centre_eV": -1.9, "lower_mark_eV": -4.0, "upper_mark_eV": -0.4}}, "shares_within_0.3_eV_of_the_valence_band_top_percent": {"O 2p": 95, "Ti 3d": 3, "the rest": 1}, "shares_within_0.3_eV_of_the_conduction_band_bottom_percent": {"Ti 3d": 48, "Ta 5d": 40, "O 2p": 7, "the rest": 5}, "shares_of_the_highest_filled_state_percent": {"O 2p": 97, "Ti 3d": 2, "the rest": 1}, "shares_of_the_lowest_empty_state_percent": {"Ti 3d": 52, "Ta 5d": 39, "O 2p": 5, "the rest": 4}}, "structure": {"cell": {"a": 5.798, "c": 7.448}, "sites": [["K", "1a", 0, 0, 0], ["K", "2d", "1/3", "2/3", 0.3138], ["Ti", "2d", "1/3", "2/3", 0.7489], ["Ta", "1b", 0, 0, 0.5], ["O", "2d", "1/3", "2/3", 0.9759], ["O", "6i", 0.1608, 0.8392, 0.6557]], "relaxed_in": "r²SCAN", "starting_structure": "a calculated one from the Alexandria database"}, "ground_state": {"method": "r²SCAN", "program": "our DFT code", "energy_above_hull_meV_per_atom": 52, "magnetic_order": "none"}, "notes_on_the_results": {"notes": ["The highest energy at which K 3p holds most of the states is −11.44 eV, and the next band begins 6.90 eV above that."]}, "run_times": {"this_property": ["Our DFT code, r²SCAN single point with density of states (14 atoms, 100 k-points, 968-point k-mesh for the density of states): 19 s on 16 vCPUs (Intel Xeon)."]}}